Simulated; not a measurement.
{"material": "amorphous SiO₂/largely crystalline HfO₂ with an oxide layer of 50% Eu and 50% Nb", "family": "dipole layers between amorphous silica and largely crystalline hafnia", "design": {"dopant": "Eu", "codopant": "Nb", "share": 50}, "added_cations_1e14_per_cm2": {"Eu": 3.63, "Nb": 3.63}, "method": "Learned potentials made this structure. NEP89 quenched the two films, and PET-MAD relaxed them, and then, with every mass set to 25 u, melted the middle of the stack at 5000 K, held it at 3200 K for 4.5 ps, cooled it to 1400 K in 9 ps and then to 100 K, and relaxed it. r²SCAN in VASP at 420 eV (PAW, Γ point, dipole correction) then relaxed it for up to 12 steps, towards 0.12 eV/Å. Atoms tagged 0 stayed where the potentials put them, and those tagged 2 moved as one body. A threshold shift is the vacuum step of a blank, which is the same stack with a layer of HfO₂, less this stack's. The learned potential is poor for open 4f shells, so it melted Y in place of Eu, and only the DFT relaxation tells the two apart. There Eu is trivalent, with its 4f electrons held in the core, so their levels are left out of the gap. Our DFT code has no PAW file of Eu, Gd or Yb with 4f in the core, so VASP calculated these cells. The undoped ones are our DFT code's.", "check_against_measurements": "This method missed its check: for six elements, differences between mean shifts were 0.32 V off, where 0.25 was allowed and predicting no change gives 0.44. That supports a large change's direction, and not its size. The other quantities are unchecked. No measured shift was compared for Eu. No measured shift was compared for Nb.", "limits": "There is no silicon channel, gate metal or fixed charge, and the layer was put at the interface by hand. The potentials have no explicit long-range electrostatics. PET-MAD's energies favour large dipoles more than r²SCAN's do, so it probably exaggerates differences between layers. The slab's free faces can set its gap. The melt's height is fixed by an assumed volume for each oxide, which the added thickness mostly repeats.", "note": "This is one small glass. Its step scatters from glass to glass by 0.6 to 1.2 V, depending on the layer, so only the mean of many is a prediction. A state's shares are of its weight inside VASP's PAW spheres, and another division would give other shares.", "zero_of_the_shifts": "The blank only adds HfO₂ to HfO₂, which should shift nothing, yet its vacuum step lies 0.26 ± 0.05 V from that of the stack with no layer, for an unknown cause. So the zero of these shifts is unsure by about that much, and those from the blank were mostly more negative than the measured ones. This layer's mean shift is negative from the blank and positive from the stack with no layer, so the calculation doesn't show which way it moves a threshold.", "threshold_shift_of_all_cells_V": {"mean": -0.213, "standard_error": 0.067, "cells": 127, "mean_from_the_stack_with_no_layer": 0.052}, "r2SCAN": {"vacuum_step_hafnia_less_silica_eV": -0.861, "slab_gap_eV": 2.944, "highest_filled_state_shares": {"O": 0.92, "Si": 0.0, "Hf": 0.02, "Nb": 0.0, "Eu": 0.05}, "lowest_empty_state_shares": {"O": 0.15, "Si": 0.0, "Hf": 0.07, "Nb": 0.75, "Eu": 0.03}, "threshold_shift_V": -0.535, "largest_force_left_eV_per_angstrom": 0.264, "dopants": {"Eu": {"effective_coordination_number": 4.75, "oxygen_bond_angstrom": 2.265, "share_of_its_oxygens_on_Si": 0.42, "share_of_its_oxygens_on_Hf": 0.58}, "Nb": {"effective_coordination_number": 4.63, "oxygen_bond_angstrom": 1.926, "share_of_its_oxygens_on_Si": 0.11, "share_of_its_oxygens_on_Hf": 0.68}}, "Si_O_Si_bridges": 42, "oxygens_on_one_Si": 12, "O_O_bonds": 0}, "structure_from_the_learned_potentials": {"cell_angstrom": [10.5, 10.5, 30.0], "elements": "O O Si O Si O O O O O Si Si O O O O O O O Si O O Si O O O O O Si O O O O Si O Si O Si O O Si O O O Si O O O Si O Si Si Si Si Si O O O O O O O O O Si Si Si Si O Si O Si O O O Hf O O O O O O O Hf Hf O O O O O Hf Hf O O O O O O Hf Hf O O Hf O Hf O O Hf Hf O Hf Hf O O Hf O Hf O O Hf O O O O O O Hf O Hf O O Hf O O O Hf O Hf Hf O O Hf Hf O Nb Nb Nb O O O O O Eu Nb O Eu O O O O O O O Eu O Eu O O", "tags": "111011001000011111000100110010101011101010011011010000000011000001111111212212121112222111212211112111111221122112221222212122221122111211222112111111111111111111111111", "positions_angstrom": [[2.209, 3.614, 12.406], [10.179, 4.702, 9.717], [2.086, 0.538, 9.741], [2.556, 7.418, 8.95], [3.455, 2.951, 13.192], [6.736, 10.321, 16.008], [2.048, 0.667, 8.123], [3.734, 3.728, 6.19], [1.734, 9.491, 10.092], [0.396, 8.59, 7.906], [4.088, 7.032, 8.6], [5.14, 9.681, 7.071], [4.251, 5.845, 7.512], [4.571, 2.609, 12.09], [4.572, 0.064, 12.442], [7.918, 4.302, 12.716], [0.104, 7.408, 10.14], [0.722, 5.662, 11.92], [7.866, 5.01, 7.801], [4.957, 4.532, 6.874], [5.914, 10.472, 8.272], [8.261, 0.022, 9.449], [1.022, 4.642, 8.763], [4.654, 8.32, 7.81], [6.286, 1.357, 10.631], [6.594, 8.896, 10.5], [7.579, 8.41, 8.101], [7.849, 2.363, 8.54], [10.217, 1.065, 11.64], [9.134, 9.117, 6.029], [2.945, 1.671, 14.064], [1.551, 3.405, 7.852], [7.077, 4.324, 10.174], [1.189, 8.236, 9.254], [2.606, 2.817, 18.775], [10.151, 5.971, 10.742], [4.163, 9.446, 14.879], [7.139, 3.821, 8.62], [3.478, 5.774, 11.956], [9.204, 5.132, 5.658], [2.156, 4.971, 11.54], [6.347, 9.361, 5.995], [3.873, 10.435, 6.398], [2.187, 4.823, 9.9], [3.783, 9.385, 13.266], [7.524, 7.031, 5.914], [6.157, 6.149, 12.005], [0.872, 1.316, 10.49], [2.306, 0.413, 6.54], [3.572, 0.988, 10.233], [7.704, 5.474, 6.252], [7.001, 9.549, 9.096], [0.225, 5.644, 6.045], [2.143, 3.384, 6.31], [7.676, 8.526, 6.476], [5.615, 3.677, 8.091], [6.231, 4.824, 5.846], [2.024, 1.841, 5.806], [4.819, 6.79, 9.988], [8.904, 1.868, 11.083], [0.423, 7.21, 5.589], [0.58, 5.734, 7.639], [1.295, 9.807, 5.874], [1.266, 4.502, 5.481], [0.193, 8.676, 6.314], [4.704, 6.772, 11.605], [7.369, 5.154, 11.533], [7.795, 1.486, 9.965], [8.608, 6.284, 11.182], [7.716, 0.948, 15.356], [9.098, 0.17, 15.012], [4.8, 1.198, 11.308], [9.274, 6.948, 22.685], [4.066, 0.104, 20.8], [7.524, 9.7, 24.458], [5.777, 8.412, 24.078], [2.599, 0.106, 18.675], [2.278, 4.428, 22.495], [5.502, 7.758, 19.597], [4.028, 2.018, 24.517], [7.85, 8.531, 20.064], [3.855, 5.274, 17.135], [4.012, 5.42, 20.64], [9.28, 3.169, 24.083], [0.526, 0.584, 22.984], [5.782, 4.42, 22.498], [0.53, 2.018, 24.512], [3.31, 6.704, 14.736], [7.753, 3.169, 20.368], [5.855, 2.597, 18.822], [9.275, 8.412, 24.077], [5.016, 9.818, 16.718], [4.021, 9.702, 24.453], [7.525, 7.26, 24.505], [5.928, 5.425, 18.777], [0.661, 3.434, 20.6], [9.428, 6.033, 18.886], [2.551, 7.761, 19.712], [7.526, 5.829, 22.978], [7.895, 2.166, 18.502], [4.125, 2.876, 20.72], [0.541, 0.379, 20.894], [5.98, 9.542, 20.388], [7.564, 5.649, 20.811], [2.105, 9.712, 20.285], [4.023, 7.262, 24.504], [4.026, 4.457, 24.45], [4.055, 6.536, 18.784], [9.358, 4.444, 20.344], [0.522, 9.703, 24.449], [4.024, 5.831, 22.978], [8.84, 7.272, 15.496], [9.399, 3.518, 18.44], [7.53, 2.016, 24.519], [4.027, 0.584, 22.99], [0.528, 4.459, 24.446], [9.235, 10.037, 20.315], [5.78, 9.67, 22.5], [2.277, 6.95, 22.68], [5.78, 3.166, 24.085], [2.279, 1.698, 22.696], [7.145, 1.828, 14.153], [5.776, 6.944, 22.688], [0.217, 8.709, 19.64], [2.274, 9.674, 22.495], [9.278, 4.423, 22.495], [2.279, 3.17, 24.081], [5.779, 1.695, 22.703], [4.112, 1.482, 19.112], [7.433, 0.406, 20.903], [9.277, 1.698, 22.699], [7.528, 0.581, 22.991], [0.379, 5.993, 20.888], [0.909, 6.896, 17.319], [5.55, 10.416, 18.633], [2.275, 8.414, 24.074], [9.306, 5.298, 15.612], [5.87, 4.092, 20.334], [0.525, 5.833, 22.973], [7.531, 4.456, 24.453], [9.27, 9.673, 22.498], [7.407, 6.867, 19.004], [0.208, 10.125, 14.023], [0.526, 7.263, 24.5], [4.413, 5.417, 15.406], [2.44, 1.558, 15.868], [0.759, 6.938, 19.251], [2.152, 9.349, 13.394], [4.063, 1.195, 16.818], [7.784, 7.534, 17.169], [6.247, 5.481, 15.305], [7.945, 7.794, 13.879], [8.121, 8.463, 11.908], [2.423, 3.916, 20.287], [0.282, 1.449, 13.092], [7.664, 3.86, 14.738], [7.938, 2.204, 16.471], [1.425, 3.024, 16.172], [8.918, 0.546, 18.694], [4.42, 8.094, 12.463], [1.428, 0.023, 15.767], [9.789, 9.964, 12.036], [4.07, 3.866, 14.376], [2.174, 8.184, 15.787], [2.015, 5.327, 18.961], [0.242, 4.623, 17.121], [4.036, 8.086, 17.271], [0.05, 8.242, 14.985]]}, "structure_after_r2SCAN": {"cell_angstrom": [10.5, 10.5, 30.0], "elements": "O O Si O Si O O O O O Si Si O O O O O O O Si O O Si O O O O O Si O O O O Si O Si O Si O O Si O O O Si O O O Si O Si Si Si Si Si O O O O O O O O O Si Si Si Si O Si O Si O O O Hf O O O O O O O Hf Hf O O O O O Hf Hf O O O O O O Hf Hf O O Hf O Hf O O Hf Hf O Hf Hf O O Hf O Hf O O Hf O O O O O O Hf O Hf O O Hf O O O Hf O Hf Hf O O Hf Hf O Nb Nb Nb O O O O O Eu Nb O Eu O O O O O O O Eu O Eu O O", "tags": "111011001000011111000100110010101011101010011011010000000011000001111111212212121112222111212211112111111221122112221222212122221122111211222112111111111111111111111111", "positions_angstrom": [[2.404, 3.796, 12.519], [10.158, 4.686, 9.684], [2.181, 0.535, 9.73], [2.556, 7.418, 8.95], [3.699, 3.056, 13.138], [7.094, 10.168, 15.772], [2.048, 0.667, 8.123], [3.734, 3.728, 6.19], [1.725, 9.51, 10.071], [0.396, 8.59, 7.906], [4.088, 7.032, 8.6], [5.14, 9.681, 7.071], [4.251, 5.845, 7.512], [4.622, 2.678, 11.881], [4.851, 0.168, 12.388], [8.034, 4.274, 12.592], [0.102, 7.409, 10.166], [0.647, 5.611, 11.923], [7.866, 5.01, 7.801], [4.957, 4.532, 6.874], [5.914, 10.472, 8.272], [8.309, -0.012, 9.458], [1.022, 4.642, 8.763], [4.654, 8.32, 7.81], [6.413, 1.402, 10.573], [6.614, 8.901, 10.493], [7.579, 8.41, 8.101], [7.849, 2.363, 8.54], [10.404, 1.19, 11.638], [9.134, 9.117, 6.029], [3.245, 1.758, 14.006], [1.551, 3.405, 7.852], [7.055, 4.321, 10.151], [1.189, 8.236, 9.254], [3.247, 2.803, 18.574], [10.107, 5.941, 10.72], [4.46, 9.598, 14.819], [7.139, 3.821, 8.62], [3.344, 6.09, 11.874], [9.204, 5.132, 5.658], [2.156, 5.069, 11.563], [6.347, 9.361, 5.995], [3.873, 10.435, 6.398], [2.159, 4.83, 9.926], [4.105, 9.493, 13.207], [7.524, 7.031, 5.914], [6.07, 5.994, 12.025], [1.083, 1.433, 10.512], [2.306, 0.413, 6.54], [3.704, 0.885, 10.164], [7.704, 5.474, 6.252], [7.001, 9.549, 9.096], [0.225, 5.644, 6.045], [2.143, 3.384, 6.31], [7.676, 8.526, 6.476], [5.615, 3.677, 8.091], [6.231, 4.824, 5.846], [2.024, 1.841, 5.806], [4.878, 6.816, 9.961], [9.068, 1.893, 11.003], [0.423, 7.21, 5.589], [0.58, 5.734, 7.639], [1.295, 9.807, 5.874], [1.266, 4.502, 5.481], [0.193, 8.676, 6.314], [4.75, 6.834, 11.581], [7.354, 5.15, 11.5], [7.916, 1.492, 9.941], [8.556, 6.291, 11.084], [8.12, 0.818, 15.266], [9.504, 0.018, 15.025], [4.925, 1.243, 11.2], [10.024, 7.075, 22.402], [4.787, 0.245, 20.528], [8.274, 9.828, 24.175], [6.527, 8.539, 23.796], [3.481, 0.036, 18.297], [3.029, 4.555, 22.212], [6.226, 7.909, 19.358], [4.778, 2.145, 24.234], [8.585, 8.667, 19.817], [4.572, 5.29, 16.992], [4.773, 5.553, 20.445], [10.03, 3.296, 23.8], [1.276, 0.711, 22.701], [6.532, 4.547, 22.215], [1.28, 2.145, 24.229], [3.83, 6.755, 14.586], [8.412, 3.261, 20.214], [6.526, 2.755, 18.618], [10.025, 8.54, 23.794], [5.417, 9.896, 16.638], [4.772, 9.829, 24.17], [8.276, 7.387, 24.222], [6.647, 5.556, 18.571], [1.314, 3.506, 20.333], [10.117, 6.092, 18.672], [3.293, 7.867, 19.519], [8.276, 5.956, 22.696], [8.53, 2.136, 18.409], [4.834, 3.005, 20.491], [1.33, 0.48, 20.614], [6.743, 9.678, 20.12], [8.292, 5.762, 20.569], [2.876, 9.812, 20.004], [4.773, 7.389, 24.222], [4.776, 4.584, 24.168], [4.79, 6.622, 18.573], [10.013, 4.506, 20.099], [1.272, 9.83, 24.166], [4.774, 5.958, 22.696], [9.226, 7.317, 15.191], [9.912, 3.573, 18.205], [8.28, 2.143, 24.237], [4.777, 0.711, 22.708], [1.278, 4.586, 24.163], [10.017, 10.13, 20.052], [6.53, 9.798, 22.217], [3.027, 7.078, 22.398], [6.53, 3.293, 23.802], [3.029, 1.825, 22.414], [7.655, 1.685, 14.01], [6.526, 7.071, 22.405], [0.982, 8.824, 19.398], [3.024, 9.801, 22.212], [10.028, 4.55, 22.212], [3.029, 3.297, 23.798], [6.529, 1.822, 22.42], [4.856, 1.638, 18.874], [8.2, 0.567, 20.582], [10.027, 1.826, 22.416], [8.278, 0.708, 22.709], [1.1, 6.04, 20.643], [1.522, 6.933, 17.098], [6.317, 10.59, 18.4], [3.025, 8.541, 23.791], [9.78, 5.371, 15.299], [6.573, 4.226, 20.11], [1.275, 5.96, 22.69], [8.281, 4.584, 24.17], [10.02, 9.801, 22.215], [8.108, 6.982, 18.81], [0.595, 10.227, 13.952], [1.277, 7.39, 24.218], [5.005, 5.48, 15.219], [2.931, 1.59, 15.882], [1.49, 7.019, 19.037], [2.478, 9.449, 13.288], [4.717, 1.398, 16.613], [8.418, 7.572, 16.967], [6.859, 5.574, 15.132], [8.243, 7.816, 13.631], [8.409, 8.614, 11.696], [3.104, 4.012, 20.063], [0.434, 1.602, 13.1], [8.151, 3.77, 14.632], [8.322, 2.041, 16.404], [1.967, 3.12, 16.079], [9.765, 0.641, 18.451], [4.694, 8.186, 12.425], [1.807, 0.095, 15.689], [10.114, 10.078, 11.998], [4.552, 3.92, 14.203], [2.59, 8.239, 15.588], [2.804, 5.45, 18.756], [0.701, 4.762, 16.841], [4.64, 8.086, 17.098], [0.444, 8.253, 14.714]]}, "run_times": ["melt and quench of 2 cells with the learned potential PET-MAD, 64 runs (168 atoms): 2,501 to 6,194 s each on 4 vCPUs (AMD EPYC, Intel Xeon).", "r²SCAN relaxation in VASP, 128 runs (168 atoms): 1,434 to 18,487 s each on 16 vCPUs (AMD EPYC, Intel Xeon).", "HSE06 single point in VASP, 4 runs (168 atoms): 1,682 to 2,807 s each on 16 vCPUs (AMD EPYC, Intel Xeon)."]}